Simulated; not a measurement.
{"formula": "HgBeSe2", "space_group": "I-42d", "property": "point defect", "of": {"defect": "Be vacancy"}, "method": {"name": "HSE06 supercell at one k-point, with the atoms held where r²SCAN left them after a search in PBEsol, and corrected for its size", "program": "VASP 6.6.1, with our DFT code for the band gap and the permittivities, and pydefect 0.10.1 for the correction"}, "notes": ["Charges from +4 to −2 were calculated, in a supercell of 48 atoms whose images lie 10.6 Å apart. There, at one mean-value k-point, away from Γ, VASP relaxed 34 defect structures with PBEsol, and then, with r²SCAN, the best at each charge that the defect held. A relaxation stops, often at its first step in the second functional, once it is predicted to gain under 4 meV more in the first or 8 meV in the second, and that gain is counted. One that runs out of steps may have up to 50 meV left. The size correction (after Kumagai and Oba) uses a static permittivity of 14.3 to 17.9 by axis.", "At a charge of 0 or above, the vacancy's holes can bond the anions around it in many ways. So further starting structures brought those anions together, or moved one towards the empty site. The most promising new structures, if any, were also relaxed in r²SCAN, and count where it finds them clearly lower. A still lower one isn't ruled out.", "Only the nearest neighbours are listed, so longer bonds may be left out.", "The remaining notes are on the crystal's structure and ground state.", "The gap in r²SCAN is typically 20 to 30% too narrow, by our tests."], "structure": {"cell": {"a": 5.743, "c": 10.849}, "sites": [["Hg", "4a", 0, 0, 0], ["Be", "4b", 0, 0, 0.5], ["Se", "8d", 0.3128, 0.25, 0.125]], "relaxed_in": "r²SCAN", "starting_structure": "a calculated one from the Alexandria database"}, "values": {"host_band_gap_eV": 1.86, "stable_charges": [2, 0, -2], "transition_levels": [{"charges": "+2/0", "above_valence_band_eV": 0.47, "below_conduction_band_eV": 1.39}, {"charges": "0/-2", "above_valence_band_eV": 0.68, "below_conduction_band_eV": 1.17}]}, "ground_state": {"method": "r²SCAN", "program": "our DFT code", "energy_above_hull_meV_per_atom": 30, "magnetic_order": "none"}, "notes_on_the_results": {"notes": ["VASP then ran HSE06 on seven of the defect's structures and on the perfect cell, with the atoms held. Those are the states that were stable in r²SCAN or might become so, and the hybrid hasn't tested any other charge. The valence-band top is the perfect cell's highest level, moved by r²SCAN's step from its k-point to the true top, and the gap of 1.9 eV is HSE06's by our DFT code. These values leave out spin–orbit coupling, which narrows the ground state's gap by 0.08 eV.", "As the Fermi level rises through the gap, the defect's charge goes from +2 to 0, then −2. (+2/0) lies 0.47 eV above the valence-band top and 1.39 eV below the conduction-band bottom. It takes more than one electron at once (negative U), and there the charge +1 lies 0.33 eV higher. (0/−2) lies 0.68 eV above the valence-band top and 1.17 eV below the conduction-band bottom. It takes more than one electron at once (negative U), and there the charge −1 lies 0.14 eV higher.", "Counting from the valence-band top, the study from r²SCAN's energies, in the same gap, has (+2/0) at 0.39 eV; (0/−2) at 0.61 eV.", "At a charge of −2, its 4 nearest Se (at first 2.25 Å away) move by under 0.05 Å on average. At a charge of 0, its 4 nearest Se (at first 2.25 Å away) move by up to 0.4 Å inwards, and two Se have formed a bond of 2.43 Å. At a charge of +2, one Se atom nearby moves 1.7 Å towards the site, and then has 2 Se at 2.37 to 2.42 Å and 1 Hg at 2.81 Å."], "on_the_method": {"known_error": "This sort of defect wasn't checked systematically, but donors' levels deeper than 0.1 eV were 0.3 eV from measured ones on average, and anion vacancies' 0.5 eV."}}, "run_times": {"this_property": ["Our DFT code, r²SCAN single point (8 atoms, 75 k-points): 6 s on 4 vCPUs (AMD EPYC).", "Our DFT code, HSE06 single point with band energies (8 atoms, 75 k-points, bands at 1 k-point): 32 s on 16 vCPUs (AMD EPYC).", "Our DFT code, r²SCAN single point with band energies (8 atoms, 5×5×5 k-mesh, bands at 4 k-points): 8 s on 4 vCPUs (AMD EPYC).", "Our DFT code, r²SCAN DFPT Γ-point phonons, permittivity and Born charges with their ground state (8 atoms, 147 k-points, further k-points of its own for the field's response): 46 s on 16 vCPUs (AMD EPYC).", "pydefect, finite-size charge corrections, 42 runs: 1 to 4 s each on 4 vCPUs, summing to 1.8 min.", "Its runs, timed or not, include those on the perfect crystal, and the semilocal search for the defect's structures."]}}